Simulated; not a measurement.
{"series": "Guests in β-W, on the host's site", "what_changes": "the guest", "about": "These values are gathered from the members' own records, and the series may have further members that aren't given here. A pair of members is compared in the methods that have both. The methods disagree on it if two put it in opposite orders, each by more than any stated margin, and it's otherwise too close to tell if one is within that margin. Signs are counted likewise. A percentage is null where the mean size is within the margin. Agreement between methods doesn't show that they're right.", "quantities": [{"quantity": "the solution energy from the guest's element, with the replaced atom going to its own pure element, in eV", "methods_and_checks": ["Calculated in the DFT code at 0 K, at r²SCAN's structures, which began from a learned potential's search. The other methods are single points. These solution energies haven't been checked against measurements."], "members": [{"member": "Li", "r²SCAN": 2.1, "PBEsol": 2.06, "RPBE": 1.93, "optB86b-vdW": 1.97}, {"member": "Be", "r²SCAN": 1.03, "PBEsol": 0.97, "RPBE": 0.98, "optB86b-vdW": 0.99}, {"member": "Na", "r²SCAN": 4.33, "PBEsol": 4.37, "RPBE": 4.32, "optB86b-vdW": 4.17}, {"member": "Mg", "r²SCAN": 1.84, "PBEsol": 1.84, "RPBE": 1.77, "optB86b-vdW": 1.75}, {"member": "Al", "r²SCAN": 0.08, "PBEsol": 0.12, "RPBE": 0.16, "optB86b-vdW": 0.15}, {"member": "Si", "r²SCAN": 0.15, "PBEsol": -0.05, "RPBE": 0.21, "optB86b-vdW": 0.19}, {"member": "K", "r²SCAN": 8.18, "PBEsol": 7.75, "RPBE": 8.1, "optB86b-vdW": 7.53}, {"member": "Ca", "r²SCAN": 3.95, "PBEsol": 3.68, "RPBE": 3.86, "optB86b-vdW": 3.49}, {"member": "Sc", "r²SCAN": 0.66, "PBEsol": 0.59, "RPBE": 0.67, "optB86b-vdW": 0.5}, {"member": "Ti", "r²SCAN": -0.45, "PBEsol": -0.44, "RPBE": -0.4, "optB86b-vdW": -0.46}, {"member": "V", "r²SCAN": -0.26, "PBEsol": -0.21, "RPBE": -0.23, "optB86b-vdW": -0.22}, {"member": "Cr", "r²SCAN": 0.57, "PBEsol": 0.27, "RPBE": 0.29, "optB86b-vdW": 0.29}, {"member": "Mn", "r²SCAN": 0.4, "PBEsol": 0.2, "RPBE": 0.24, "optB86b-vdW": 0.22}, {"member": "Fe", "r²SCAN": 0.61, "PBEsol": 0.34, "RPBE": 0.42, "optB86b-vdW": 0.38}, {"member": "Co", "r²SCAN": 0.71, "PBEsol": 0.45, "RPBE": 0.55, "optB86b-vdW": 0.49}, {"member": "Ni", "r²SCAN": 0.66, "PBEsol": 0.47, "RPBE": 0.54, "optB86b-vdW": 0.49}, {"member": "Cu", "r²SCAN": 1.23, "PBEsol": 1.1, "RPBE": 1.19, "optB86b-vdW": 1.13}, {"member": "Zn", "r²SCAN": 1.06, "PBEsol": 0.98, "RPBE": 1.12, "optB86b-vdW": 1.02}, {"member": "Ga", "r²SCAN": 0.56, "PBEsol": 0.49, "RPBE": 0.68, "optB86b-vdW": 0.6}, {"member": "Ge", "r²SCAN": 0.89, "PBEsol": 0.66, "RPBE": 0.94, "optB86b-vdW": 0.84}, {"member": "Y", "r²SCAN": 2.55, "PBEsol": 2.32, "RPBE": 2.4, "optB86b-vdW": 2.21}, {"member": "Zr", "r²SCAN": 0.41, "PBEsol": 0.35, "RPBE": 0.36, "optB86b-vdW": 0.3}, {"member": "Nb", "r²SCAN": -0.14, "PBEsol": -0.1, "RPBE": -0.13, "optB86b-vdW": -0.12}, {"member": "Mo", "r²SCAN": 0.08, "PBEsol": 0.07, "RPBE": 0.06, "optB86b-vdW": 0.07}, {"member": "Ru", "r²SCAN": -0.02, "PBEsol": -0.04, "RPBE": -0.02, "optB86b-vdW": -0.01}, {"member": "Rh", "r²SCAN": -0.05, "PBEsol": -0.15, "RPBE": -0.07, "optB86b-vdW": -0.11}, {"member": "Pd", "r²SCAN": 0.65, "PBEsol": 0.4, "RPBE": 0.58, "optB86b-vdW": 0.48}, {"member": "Ag", "r²SCAN": 2.31, "PBEsol": 1.96, "RPBE": 2.22, "optB86b-vdW": 2.04}, {"member": "Cd", "r²SCAN": 2.41, "PBEsol": 2.18, "RPBE": 2.47, "optB86b-vdW": 2.24}, {"member": "In", "r²SCAN": 1.9, "PBEsol": 1.82, "RPBE": 2.1, "optB86b-vdW": 1.92}, {"member": "Sn", "r²SCAN": 1.6, "PBEsol": 1.51, "RPBE": 1.72, "optB86b-vdW": 1.65}, {"member": "Sb", "r²SCAN": 1.93, "PBEsol": 1.72, "RPBE": 1.99, "optB86b-vdW": 1.93}, {"member": "La", "r²SCAN": 4.91, "PBEsol": 4.42, "RPBE": 4.56, "optB86b-vdW": 4.39}, {"member": "Hf", "r²SCAN": 0.11, "PBEsol": 0.11, "RPBE": 0.16, "optB86b-vdW": 0.07}, {"member": "Ta", "r²SCAN": -0.3, "PBEsol": -0.25, "RPBE": -0.26, "optB86b-vdW": -0.25}, {"member": "Re", "r²SCAN": -0.3, "PBEsol": -0.25, "RPBE": -0.24, "optB86b-vdW": -0.23}, {"member": "Os", "r²SCAN": -0.23, "PBEsol": -0.19, "RPBE": -0.19, "optB86b-vdW": -0.19}, {"member": "Ir", "r²SCAN": -0.54, "PBEsol": -0.54, "RPBE": -0.49, "optB86b-vdW": -0.51}, {"member": "Pt", "r²SCAN": -0.28, "PBEsol": -0.38, "RPBE": -0.25, "optB86b-vdW": -0.32}, {"member": "Au", "r²SCAN": 1.31, "PBEsol": 1.04, "RPBE": 1.28, "optB86b-vdW": 1.14}, {"member": "Bi", "r²SCAN": 3.79, "PBEsol": 3.45, "RPBE": 3.75, "optB86b-vdW": 3.6}], "agreement": {"margin": 0.05, "PBEsol against r²SCAN": {"on_each_member's_sign": {"agree": 38, "disagree": 0, "too_close_to_tell": 3}, "on_each_pair's_order": {"agree": 775, "disagree": 7, "too_close_to_tell": 38}, "mean_difference": -0.13, "mean_absolute_difference_as_percent_of_the_mean_size": 10.7, "mean_absolute_difference_in_changes_between_members_as_percent_of_their_mean_size": 9.3}, "RPBE against r²SCAN": {"on_each_member's_sign": {"agree": 39, "disagree": 0, "too_close_to_tell": 2}, "on_each_pair's_order": {"agree": 778, "disagree": 7, "too_close_to_tell": 35}, "mean_difference": -0.0259, "mean_absolute_difference_as_percent_of_the_mean_size": 6.2, "mean_absolute_difference_in_changes_between_members_as_percent_of_their_mean_size": 6.8}, "optB86b-vdW against r²SCAN": {"on_each_member's_sign": {"agree": 39, "disagree": 0, "too_close_to_tell": 2}, "on_each_pair's_order": {"agree": 777, "disagree": 5, "too_close_to_tell": 38}, "mean_difference": -0.112, "mean_absolute_difference_as_percent_of_the_mean_size": 10.0, "mean_absolute_difference_in_changes_between_members_as_percent_of_their_mean_size": 9.9}}}, {"quantity": "the migration barrier of the guest and a vacancy as a pair, along the easiest direction, in eV", "methods_and_checks": ["Calculated in the DFT code at 0 K, at r²SCAN's structures, which began from a learned potential's search. The other methods are single points. In metals, solutes' activation energies by vacancies were on average 6% off the measured ones, and their differences 74%. That misses our mark for the differences."], "members": [{"member": "Li", "r²SCAN": 2.64, "PBEsol": 2.48, "RPBE": 2.48, "optB86b-vdW": 2.39}, {"member": "Be", "r²SCAN": 2.63, "PBEsol": 2.45, "RPBE": 2.38, "optB86b-vdW": 2.37}, {"member": "Na", "r²SCAN": 3.51, "PBEsol": 3.35, "RPBE": 3.32, "optB86b-vdW": 3.27}, {"member": "Mg", "r²SCAN": 3.24, "PBEsol": 3.1, "RPBE": 3.05, "optB86b-vdW": 3.02}, {"member": "Al", "r²SCAN": 2.9, "PBEsol": 2.73, "RPBE": 2.68, "optB86b-vdW": 2.65}, {"member": "Si", "r²SCAN": 2.8, "PBEsol": 2.57, "RPBE": 2.51, "optB86b-vdW": 2.5}, {"member": "K", "r²SCAN": 4.97, "PBEsol": 4.71, "RPBE": 4.65, "optB86b-vdW": 4.62}, {"member": "Ca", "r²SCAN": 4.23, "PBEsol": 4.03, "RPBE": 3.98, "optB86b-vdW": 3.94}, {"member": "Sc", "r²SCAN": 3.63, "PBEsol": 3.49, "RPBE": 3.45, "optB86b-vdW": 3.42}, {"member": "Ti", "r²SCAN": 3.05, "PBEsol": 2.81, "RPBE": 2.85, "optB86b-vdW": 2.75}, {"member": "V", "r²SCAN": 2.86, "PBEsol": 2.63, "RPBE": 2.66, "optB86b-vdW": 2.59}, {"member": "Cr", "r²SCAN": 2.86, "PBEsol": 2.68, "RPBE": 2.62, "optB86b-vdW": 2.6}, {"member": "Mn", "r²SCAN": 2.96, "PBEsol": 2.76, "RPBE": 2.73, "optB86b-vdW": 2.68}, {"member": "Fe", "r²SCAN": 3.01, "PBEsol": 2.83, "RPBE": 2.79, "optB86b-vdW": 2.74}, {"member": "Co", "r²SCAN": 3.03, "PBEsol": 2.86, "RPBE": 2.81, "optB86b-vdW": 2.77}, {"member": "Ni", "r²SCAN": 3.07, "PBEsol": 2.87, "RPBE": 2.83, "optB86b-vdW": 2.79}, {"member": "Cu", "r²SCAN": 3.08, "PBEsol": 2.95, "RPBE": 2.87, "optB86b-vdW": 2.84}, {"member": "Zn", "r²SCAN": 3.07, "PBEsol": 2.89, "RPBE": 2.85, "optB86b-vdW": 2.8}, {"member": "Ga", "r²SCAN": 3.07, "PBEsol": 2.86, "RPBE": 2.81, "optB86b-vdW": 2.78}, {"member": "Ge", "r²SCAN": 2.99, "PBEsol": 2.75, "RPBE": 2.71, "optB86b-vdW": 2.68}, {"member": "Y", "r²SCAN": 4.27, "PBEsol": 4.13, "RPBE": 4.08, "optB86b-vdW": 4.08}, {"member": "Zr", "r²SCAN": 3.9, "PBEsol": 3.65, "RPBE": 3.62, "optB86b-vdW": 3.57}, {"member": "Nb", "r²SCAN": 3.29, "PBEsol": 3.04, "RPBE": 3.05, "optB86b-vdW": 2.98}, {"member": "Mo", "r²SCAN": 2.96, "PBEsol": 2.71, "RPBE": 2.73, "optB86b-vdW": 2.66}, {"member": "Ru", "r²SCAN": 3.24, "PBEsol": 3.04, "RPBE": 3.0, "optB86b-vdW": 2.96}, {"member": "Rh", "r²SCAN": 3.39, "PBEsol": 3.2, "RPBE": 3.13, "optB86b-vdW": 3.11}, {"member": "Pd", "r²SCAN": 3.35, "PBEsol": 3.21, "RPBE": 3.09, "optB86b-vdW": 3.1}, {"member": "Ag", "r²SCAN": 3.2, "PBEsol": 3.1, "RPBE": 2.96, "optB86b-vdW": 2.98}, {"member": "Cd", "r²SCAN": 3.24, "PBEsol": 3.11, "RPBE": 3.07, "optB86b-vdW": 3.05}, {"member": "In", "r²SCAN": 3.38, "PBEsol": 3.26, "RPBE": 3.2, "optB86b-vdW": 3.19}, {"member": "Sn", "r²SCAN": 3.46, "PBEsol": 3.32, "RPBE": 3.29, "optB86b-vdW": 3.27}, {"member": "Sb", "r²SCAN": 3.64, "PBEsol": 3.48, "RPBE": 3.46, "optB86b-vdW": 3.46}, {"member": "La", "note": "In r²SCAN the guest binds a vacancy by more than one costs, so in equilibrium most guests would be paired, and its activation energy with equilibrium vacancies counts from the pair. Clusters with more vacancies weren't tried. Its own record lists a doubt.", "r²SCAN": 5.57, "PBEsol": 5.28, "RPBE": 5.18, "optB86b-vdW": 5.22}, {"member": "Hf", "r²SCAN": 3.75, "PBEsol": 3.53, "RPBE": 3.53, "optB86b-vdW": 3.45}, {"member": "Ta", "r²SCAN": 3.28, "PBEsol": 3.05, "RPBE": 3.06, "optB86b-vdW": 2.99}, {"member": "W (the host's own)", "r²SCAN": 2.97, "PBEsol": 2.78, "RPBE": 2.77, "optB86b-vdW": 2.73}, {"member": "Re", "r²SCAN": 3.25, "PBEsol": 3.04, "RPBE": 3.0, "optB86b-vdW": 2.96}, {"member": "Os", "r²SCAN": 3.67, "PBEsol": 3.46, "RPBE": 3.37, "optB86b-vdW": 3.35}, {"member": "Ir", "r²SCAN": 3.61, "PBEsol": 3.4, "RPBE": 3.34, "optB86b-vdW": 3.31}, {"member": "Pt", "r²SCAN": 3.68, "PBEsol": 3.5, "RPBE": 3.39, "optB86b-vdW": 3.39}, {"member": "Au", "r²SCAN": 3.53, "PBEsol": 3.4, "RPBE": 3.26, "optB86b-vdW": 3.27}, {"member": "Bi", "r²SCAN": 4.05, "PBEsol": 3.89, "RPBE": 3.8, "optB86b-vdW": 3.82}], "agreement": {"margin": 0.05, "PBEsol against r²SCAN": {"on_each_member's_sign": {"agree": 42, "disagree": 0}, "on_each_pair's_order": {"agree": 780, "disagree": 1, "too_close_to_tell": 80}, "mean_difference": -0.188, "mean_absolute_difference_as_percent_of_the_mean_size": 5.6, "mean_absolute_difference_in_changes_between_members_as_percent_of_their_mean_size": 8.6}, "RPBE against r²SCAN": {"on_each_member's_sign": {"agree": 42, "disagree": 0}, "on_each_pair's_order": {"agree": 777, "disagree": 0, "too_close_to_tell": 84}, "mean_difference": -0.235, "mean_absolute_difference_as_percent_of_the_mean_size": 6.9, "mean_absolute_difference_in_changes_between_members_as_percent_of_their_mean_size": 8.5}, "optB86b-vdW against r²SCAN": {"on_each_member's_sign": {"agree": 42, "disagree": 0}, "on_each_pair's_order": {"agree": 778, "disagree": 0, "too_close_to_tell": 83}, "mean_difference": -0.266, "mean_absolute_difference_as_percent_of_the_mean_size": 7.9, "mean_absolute_difference_in_changes_between_members_as_percent_of_their_mean_size": 8.3}}}, {"quantity": "the activation energy with equilibrium vacancies, in eV", "methods_and_checks": ["Calculated in the DFT code at 0 K, at r²SCAN's structures, which began from a learned potential's search. The other methods are single points. In metals, solutes' activation energies by vacancies were on average 6% off the measured ones, and their differences 74%. That misses our mark for the differences."], "members": [{"member": "Li", "r²SCAN": 6.22, "PBEsol": 6.04, "RPBE": 5.76, "optB86b-vdW": 5.85}, {"member": "Be", "r²SCAN": 6.34, "PBEsol": 6.19, "RPBE": 5.81, "optB86b-vdW": 5.96}, {"member": "Na", "r²SCAN": 6.18, "PBEsol": 6.0, "RPBE": 5.68, "optB86b-vdW": 5.83}, {"member": "Mg", "r²SCAN": 6.44, "PBEsol": 6.25, "RPBE": 5.95, "optB86b-vdW": 6.08}, {"member": "Al", "r²SCAN": 6.57, "PBEsol": 6.4, "RPBE": 6.05, "optB86b-vdW": 6.17}, {"member": "Si", "r²SCAN": 6.28, "PBEsol": 6.08, "RPBE": 5.73, "optB86b-vdW": 5.85}, {"member": "K", "r²SCAN": 5.45, "PBEsol": 5.38, "RPBE": 5.02, "optB86b-vdW": 5.2}, {"member": "Ca", "r²SCAN": 5.93, "PBEsol": 5.78, "RPBE": 5.47, "optB86b-vdW": 5.62}, {"member": "Sc", "r²SCAN": 6.67, "PBEsol": 6.55, "RPBE": 6.22, "optB86b-vdW": 6.38}, {"member": "Ti", "r²SCAN": 6.85, "PBEsol": 6.63, "RPBE": 6.35, "optB86b-vdW": 6.44}, {"member": "V", "r²SCAN": 6.67, "PBEsol": 6.47, "RPBE": 6.18, "optB86b-vdW": 6.28}, {"member": "Cr", "r²SCAN": 6.62, "PBEsol": 6.47, "RPBE": 6.1, "optB86b-vdW": 6.24}, {"member": "Mn", "r²SCAN": 6.69, "PBEsol": 6.51, "RPBE": 6.18, "optB86b-vdW": 6.29}, {"member": "Fe", "r²SCAN": 6.73, "PBEsol": 6.56, "RPBE": 6.21, "optB86b-vdW": 6.33}, {"member": "Co", "r²SCAN": 6.65, "PBEsol": 6.54, "RPBE": 6.17, "optB86b-vdW": 6.3}, {"member": "Ni", "r²SCAN": 6.68, "PBEsol": 6.51, "RPBE": 6.15, "optB86b-vdW": 6.28}, {"member": "Cu", "r²SCAN": 6.67, "PBEsol": 6.57, "RPBE": 6.17, "optB86b-vdW": 6.32}, {"member": "Zn", "r²SCAN": 6.61, "PBEsol": 6.46, "RPBE": 6.1, "optB86b-vdW": 6.23}, {"member": "Ga", "r²SCAN": 6.53, "PBEsol": 6.35, "RPBE": 5.99, "optB86b-vdW": 6.12}, {"member": "Ge", "r²SCAN": 6.28, "PBEsol": 6.09, "RPBE": 5.74, "optB86b-vdW": 5.86}, {"member": "Y", "r²SCAN": 5.94, "PBEsol": 5.84, "RPBE": 5.57, "optB86b-vdW": 5.7}, {"member": "Zr", "r²SCAN": 6.9, "PBEsol": 6.68, "RPBE": 6.39, "optB86b-vdW": 6.49}, {"member": "Nb", "r²SCAN": 6.88, "PBEsol": 6.66, "RPBE": 6.37, "optB86b-vdW": 6.47}, {"member": "Mo", "r²SCAN": 6.69, "PBEsol": 6.49, "RPBE": 6.19, "optB86b-vdW": 6.3}, {"member": "Ru", "r²SCAN": 6.78, "PBEsol": 6.63, "RPBE": 6.28, "optB86b-vdW": 6.4}, {"member": "Rh", "r²SCAN": 6.85, "PBEsol": 6.72, "RPBE": 6.33, "optB86b-vdW": 6.48}, {"member": "Pd", "r²SCAN": 6.76, "PBEsol": 6.68, "RPBE": 6.23, "optB86b-vdW": 6.43}, {"member": "Ag", "r²SCAN": 6.52, "PBEsol": 6.48, "RPBE": 6.01, "optB86b-vdW": 6.22}, {"member": "Cd", "r²SCAN": 6.37, "PBEsol": 6.32, "RPBE": 5.87, "optB86b-vdW": 6.07}, {"member": "In", "r²SCAN": 6.37, "PBEsol": 6.26, "RPBE": 5.86, "optB86b-vdW": 6.02}, {"member": "Sn", "r²SCAN": 6.34, "PBEsol": 6.18, "RPBE": 5.85, "optB86b-vdW": 5.95}, {"member": "Sb", "r²SCAN": 6.28, "PBEsol": 6.09, "RPBE": 5.8, "optB86b-vdW": 5.88}, {"member": "La", "note": "In r²SCAN the guest binds a vacancy by more than one costs, so in equilibrium most guests would be paired, and its activation energy with equilibrium vacancies counts from the pair. Clusters with more vacancies weren't tried. Its own record lists a doubt.", "r²SCAN": 5.57, "PBEsol": 5.28, "RPBE": 5.18, "optB86b-vdW": 5.22}, {"member": "Hf", "r²SCAN": 6.94, "PBEsol": 6.71, "RPBE": 6.43, "optB86b-vdW": 6.52}, {"member": "Ta", "r²SCAN": 6.91, "PBEsol": 6.69, "RPBE": 6.4, "optB86b-vdW": 6.5}, {"member": "W (the host's own)", "r²SCAN": 6.73, "PBEsol": 6.53, "RPBE": 6.24, "optB86b-vdW": 6.33}, {"member": "Re", "r²SCAN": 6.91, "PBEsol": 6.74, "RPBE": 6.38, "optB86b-vdW": 6.5}, {"member": "Os", "r²SCAN": 7.19, "PBEsol": 7.03, "RPBE": 6.63, "optB86b-vdW": 6.76}, {"member": "Ir", "r²SCAN": 7.01, "PBEsol": 6.85, "RPBE": 6.49, "optB86b-vdW": 6.62}, {"member": "Pt", "r²SCAN": 6.99, "PBEsol": 6.88, "RPBE": 6.45, "optB86b-vdW": 6.62}, {"member": "Au", "r²SCAN": 6.73, "PBEsol": 6.66, "RPBE": 6.2, "optB86b-vdW": 6.4}, {"member": "Bi", "r²SCAN": 6.01, "PBEsol": 5.82, "RPBE": 5.46, "optB86b-vdW": 5.57}], "agreement": {"margin": 0.05, "PBEsol against r²SCAN": {"on_each_member's_sign": {"agree": 42, "disagree": 0}, "on_each_pair's_order": {"agree": 736, "disagree": 2, "too_close_to_tell": 123}, "mean_difference": -0.159, "mean_absolute_difference_as_percent_of_the_mean_size": 2.4, "mean_absolute_difference_in_changes_between_members_as_percent_of_their_mean_size": 14.4}, "RPBE against r²SCAN": {"on_each_member's_sign": {"agree": 42, "disagree": 0}, "on_each_pair's_order": {"agree": 753, "disagree": 1, "too_close_to_tell": 107}, "mean_difference": -0.502, "mean_absolute_difference_as_percent_of_the_mean_size": 7.7, "mean_absolute_difference_in_changes_between_members_as_percent_of_their_mean_size": 9.6}, "optB86b-vdW against r²SCAN": {"on_each_member's_sign": {"agree": 42, "disagree": 0}, "on_each_pair's_order": {"agree": 745, "disagree": 1, "too_close_to_tell": 115}, "mean_difference": -0.373, "mean_absolute_difference_as_percent_of_the_mean_size": 5.7, "mean_absolute_difference_in_changes_between_members_as_percent_of_their_mean_size": 12.4}}}, {"quantity": "the binding energy of the lowest pair of the guest and a vacancy, positive where they attract, in eV", "methods_and_checks": ["Calculated in the DFT code at 0 K, at r²SCAN's structures, which began from a learned potential's search. The other methods are single points. In metals, solutes' activation energies by vacancies were on average 6% off the measured ones, and their differences 74%. That misses our mark for the differences."], "members": [{"member": "Li", "r²SCAN": 0.19, "PBEsol": 0.19, "RPBE": 0.18, "optB86b-vdW": 0.15}, {"member": "Be", "r²SCAN": 0.05, "PBEsol": 0.02, "RPBE": 0.04, "optB86b-vdW": 0.02}, {"member": "Na", "r²SCAN": 1.09, "PBEsol": 1.11, "RPBE": 1.11, "optB86b-vdW": 1.04}, {"member": "Mg", "r²SCAN": 0.56, "PBEsol": 0.6, "RPBE": 0.57, "optB86b-vdW": 0.55}, {"member": "Al", "r²SCAN": 0.09, "PBEsol": 0.08, "RPBE": 0.09, "optB86b-vdW": 0.08}, {"member": "Si", "r²SCAN": 0.28, "PBEsol": 0.24, "RPBE": 0.26, "optB86b-vdW": 0.26}, {"member": "K", "r²SCAN": 3.28, "PBEsol": 3.08, "RPBE": 3.1, "optB86b-vdW": 3.03}, {"member": "Ca", "r²SCAN": 2.07, "PBEsol": 2.0, "RPBE": 1.98, "optB86b-vdW": 1.93}, {"member": "Sc", "r²SCAN": 0.73, "PBEsol": 0.7, "RPBE": 0.7, "optB86b-vdW": 0.65}, {"member": "Ti", "r²SCAN": -0.03, "PBEsol": -0.06, "RPBE": -0.03, "optB86b-vdW": -0.08}, {"member": "V", "r²SCAN": -0.05, "PBEsol": -0.09, "RPBE": -0.05, "optB86b-vdW": -0.08}, {"member": "Cr", "r²SCAN": 0.01, "PBEsol": -0.04, "RPBE": -0.01, "optB86b-vdW": -0.03}, {"member": "Mn", "r²SCAN": 0.03, "PBEsol": -0.01, "RPBE": 0.02, "optB86b-vdW": 0.0}, {"member": "Fe", "r²SCAN": 0.05, "PBEsol": 0.02, "RPBE": 0.05, "optB86b-vdW": 0.02}, {"member": "Co", "r²SCAN": 0.14, "PBEsol": 0.07, "RPBE": 0.11, "optB86b-vdW": 0.08}, {"member": "Ni", "r²SCAN": 0.16, "PBEsol": 0.11, "RPBE": 0.15, "optB86b-vdW": 0.11}, {"member": "Cu", "r²SCAN": 0.17, "PBEsol": 0.13, "RPBE": 0.17, "optB86b-vdW": 0.13}, {"member": "Zn", "r²SCAN": 0.22, "PBEsol": 0.18, "RPBE": 0.21, "optB86b-vdW": 0.18}, {"member": "Ga", "r²SCAN": 0.3, "PBEsol": 0.27, "RPBE": 0.29, "optB86b-vdW": 0.27}, {"member": "Ge", "r²SCAN": 0.47, "PBEsol": 0.42, "RPBE": 0.43, "optB86b-vdW": 0.43}, {"member": "Y", "r²SCAN": 2.1, "PBEsol": 2.05, "RPBE": 1.98, "optB86b-vdW": 1.99}, {"member": "Zr", "r²SCAN": 0.76, "PBEsol": 0.73, "RPBE": 0.7, "optB86b-vdW": 0.69}, {"member": "Nb", "r²SCAN": 0.17, "PBEsol": 0.13, "RPBE": 0.15, "optB86b-vdW": 0.12}, {"member": "Mo", "r²SCAN": 0.03, "PBEsol": -0.03, "RPBE": 0.0, "optB86b-vdW": -0.03}, {"member": "Ru", "r²SCAN": 0.22, "PBEsol": 0.16, "RPBE": 0.19, "optB86b-vdW": 0.17}, {"member": "Rh", "r²SCAN": 0.3, "PBEsol": 0.23, "RPBE": 0.27, "optB86b-vdW": 0.24}, {"member": "Pd", "r²SCAN": 0.35, "PBEsol": 0.28, "RPBE": 0.32, "optB86b-vdW": 0.28}, {"member": "Ag", "r²SCAN": 0.44, "PBEsol": 0.37, "RPBE": 0.42, "optB86b-vdW": 0.37}, {"member": "Cd", "r²SCAN": 0.63, "PBEsol": 0.54, "RPBE": 0.67, "optB86b-vdW": 0.59}, {"member": "In", "r²SCAN": 0.78, "PBEsol": 0.75, "RPBE": 0.82, "optB86b-vdW": 0.78}, {"member": "Sn", "r²SCAN": 0.88, "PBEsol": 0.89, "RPBE": 0.91, "optB86b-vdW": 0.92}, {"member": "Sb", "r²SCAN": 1.12, "PBEsol": 1.14, "RPBE": 1.13, "optB86b-vdW": 1.19}, {"member": "La", "note": "In r²SCAN the guest binds a vacancy by more than one costs, so in equilibrium most guests would be paired, and its activation energy with equilibrium vacancies counts from the pair. Clusters with more vacancies weren't tried. Its own record lists a doubt.", "r²SCAN": 4.01, "PBEsol": 3.8, "RPBE": 3.72, "optB86b-vdW": 3.78}, {"member": "Hf", "r²SCAN": 0.57, "PBEsol": 0.57, "RPBE": 0.58, "optB86b-vdW": 0.54}, {"member": "Ta", "r²SCAN": 0.13, "PBEsol": 0.11, "RPBE": 0.13, "optB86b-vdW": 0.1}, {"member": "Re", "r²SCAN": 0.1, "PBEsol": 0.05, "RPBE": 0.08, "optB86b-vdW": 0.06}, {"member": "Os", "r²SCAN": 0.24, "PBEsol": 0.19, "RPBE": 0.22, "optB86b-vdW": 0.2}, {"member": "Ir", "r²SCAN": 0.37, "PBEsol": 0.3, "RPBE": 0.33, "optB86b-vdW": 0.3}, {"member": "Pt", "r²SCAN": 0.45, "PBEsol": 0.38, "RPBE": 0.41, "optB86b-vdW": 0.38}, {"member": "Au", "r²SCAN": 0.57, "PBEsol": 0.49, "RPBE": 0.52, "optB86b-vdW": 0.48}, {"member": "Bi", "r²SCAN": 1.81, "PBEsol": 1.82, "RPBE": 1.81, "optB86b-vdW": 1.85}], "agreement": {"margin": 0.05, "PBEsol against r²SCAN": {"on_each_member's_sign": {"agree": 33, "disagree": 0, "too_close_to_tell": 8}, "on_each_pair's_order": {"agree": 738, "disagree": 1, "too_close_to_tell": 81}, "mean_difference": -0.0456, "mean_absolute_difference_as_percent_of_the_mean_size": 8.0, "mean_absolute_difference_in_changes_between_members_as_percent_of_their_mean_size": 6.0}, "RPBE against r²SCAN": {"on_each_member's_sign": {"agree": 34, "disagree": 0, "too_close_to_tell": 7}, "on_each_pair's_order": {"agree": 745, "disagree": 0, "too_close_to_tell": 75}, "mean_difference": -0.0271, "mean_absolute_difference_as_percent_of_the_mean_size": 5.5, "mean_absolute_difference_in_changes_between_members_as_percent_of_their_mean_size": 6.4}, "optB86b-vdW against r²SCAN": {"on_each_member's_sign": {"agree": 34, "disagree": 0, "too_close_to_tell": 7}, "on_each_pair's_order": {"agree": 742, "disagree": 0, "too_close_to_tell": 78}, "mean_difference": -0.0512, "mean_absolute_difference_as_percent_of_the_mean_size": 9.2, "mean_absolute_difference_in_changes_between_members_as_percent_of_their_mean_size": 7.0}}}]}